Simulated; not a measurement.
{"formula": "Ag2TeS3", "space_group": "Cc", "property": "dielectric response", "method": {"name": "r²SCAN perturbation theory, at 0 K", "program": "dft"}, "notes": ["The indices and the reflectance, at normal incidence, hold well below the gap and above the vibrations, and the polarisability is by Clausius and Mossotti's relation. A single permittivity is a mean over directions, and the single index and the reflectance follow from the mean electronic permittivity. The principal indices are listed lowest first, and the birefringence is their spread.", "Tensors have x along a and y in the plane of a and b, and a Born tensor is that of the atom at its site's listed position, with a row for each direction of the field. An element's sites are numbered in the structure's order.", "The listed frequencies are harmonic, at Γ and transverse, with each degenerate set given once. Stability away from Γ wasn't calculated.", "The static permittivity is for a cell that keeps its shape, so it leaves out any part from a piezoelectric strain.", "The values leave out spin–orbit coupling.", "The remaining notes are on the crystal's structure and ground state.", "r²SCAN puts Cu's and Ag's filled d levels too high, so such a compound's gap is typically 0.6 to 1.1 eV too narrow, and can close."], "caution": "Some of these results are doubtful; see the notes after them.", "values": {"static_permittivity": 12.4, "electronic_permittivity": 7.87, "ionic_permittivity": 4.55, "refractive_index": 2.81, "principal_refractive_indices": [2.68, 2.852, 2.881], "birefringence": 0.201, "reflectance_below_the_gap": 0.225, "electronic_polarisability_Å3_per_formula_unit": 23.6, "static_permittivity_tensor": [[12.7, 0, 0.2], [0, 14.6, 0], [0.2, 0, 10.1]], "electronic_permittivity_tensor": [[8.11, 0, 0.15], [0, 8.3, 0], [0.15, 0, 7.21]], "born_charges_e": [{"site": "Ag1", "mean": 1.11, "tensor": [[1.22, -0.08, 0.04], [-0.04, 1.13, -0.18], [0.03, 0, 0.99]]}, {"site": "Ag2", "mean": 1.13, "tensor": [[1.26, 0.03, -0.1], [0.16, 1.1, 0.13], [-0.03, -0.06, 1.01]]}, {"site": "Te", "mean": 2.87, "tensor": [[3.39, 0.07, 0], [0.11, 3.47, 0.91], [-0.08, 0.74, 1.74]]}, {"site": "S1", "mean": -1.61, "tensor": [[-1.68, 0.81, -0.36], [0.76, -2.27, 0.64], [-0.06, 0.16, -0.86]]}, {"site": "S2", "mean": -1.92, "tensor": [[-1.75, 0.54, -0.25], [0.47, -2.2, 0.81], [-0.06, 0.38, -1.8]]}, {"site": "S3", "mean": -1.58, "tensor": [[-2.44, -0.05, 0.68], [-0.11, -1.23, 0.15], [0.21, 0.04, -1.08]]}], "infrared_active_frequencies_cm-1": [32, 33, 36, 41, 45, 46, 53, 57, 61, 72, 79, 87, 99, 101, 114, 146, 150, 166, 181, 188, 190, 197, 211, 223, 232, 234, 242, 304, 310, 318, 319, 353, 364], "permittivity_that_each_adds": [0.42, 0.02, 0.01, 0.01, 0.37, 0.03, 0.01, 0.47, 0.07, 0.19, 0.21, 0.26, 0.02, 0.02, 0.02, 0.13, 0.11, 0.43, 0.22, 0.09, 0.06, 0.13, 0.08, 0.16, 0.07, 0.05, 0.0, 0.39, 0.21, 0.15, 0.08, 0.05, 0.03], "other_optical_frequencies_cm-1": [], "highest_polar_longitudinal_frequency_cm-1": 367}, "structure": {"cell": {"a": 6.832, "b": 11.562, "c": 7.987, "beta": 115.79}, "sites": [["Ag", "4a", 0, 0.0499, 0], ["Ag", "4a", 0.004, 0.2808, 0.455], ["Te", "4a", 0.0149, 0.3954, 0.9857], ["S", "4a", 0.2308, 0.2287, 0.1007], ["S", "4a", 0.2598, 0.4601, 0.6801], ["S", "4a", 0.281, 0.128, 0.6375]], "relaxed_in": "r²SCAN", "starting_structure": "a measured one from the Crystallography Open Database"}, "ground_state": {"method": "r²SCAN", "program": "dft", "energy_above_hull_meV_per_atom": 0, "magnetic_order": "none"}, "notes_on_the_results": {"notes": ["The k-mesh may be coarse for the vibrations. It wasn't refined further, since a small error in their forces would change the static permittivity by under 4%.", "Of the 4.55 that the ions add to the mean permittivity, 0.47 comes from the vibration at 57 cm⁻¹ (kinetic energy 83% Ag), 0.43 from that at 166 cm⁻¹ (86% S) and 0.42 from that at 32 cm⁻¹ (84% Ag). The polar vibrations' mean frequency, weighted by what each adds and taken over inverse squares, is 68 cm⁻¹.", "The lowest optical vibration's kinetic energy is 84% Ag, and the highest one's 87% S and 13% Te."], "on_the_method": {"known_error": "In our tests against measurements, in r²SCAN, electronic permittivities over 5, in transition metals' compounds, were typically 16% too high (12 crystals), and static ones under 20 in those compounds were 13% off (10, mostly measured at room temperature)."}}, "run_times": {"this_property": ["r²SCAN DFPT Γ-point phonons, permittivity and Born charges with their ground state (12 atoms, 63 k-points, further k-points of its own for the field's response): 84 s on 16 vCPUs (AMD EPYC)."]}}